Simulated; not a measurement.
{"formula": "Ti4Mn3Au", "space_group": "P4/mmm", "property": "relaxed structure and formation energy", "method": {"name": "r²SCAN", "program": "dft", "known_error": "On magnetic metals in our tests, it missed measured formation enthalpies by 0.08 eV per atom and volumes by 2% on average. Its competing phases and elements may have used any of our builds. Put on one zero, their energies agreed within 0.13 meV per atom in nine of ten, but about one magnetic run in fifty ended in another state."}, "notes": ["A learned potential took the relaxation's first steps, and DFT finished it. No distortion of lower symmetry was looked for, except any that an order of spins or orbitals brings, so the crystal may be unstable against one.", "In our tests the cohesive energies of 22 transition metals missed by 0.4 eV per atom on average, and a compound carries its elements' errors in proportion.", "The states at the Fermi level are averaged over about 0.1 eV.", "A label such as Ti1 counts that element's sites, in the structure's order.", "The formation energy is relative to ω-Ti (lower in r²SCAN than its usual form), antiferromagnetic δ-Mn (lower in r²SCAN than its usual form) and fcc Au.", "Our list of phases has no other structure of this formula, so none was compared.", "r²SCAN can give a metal moments that are too large, or that the real one lacks, and can choose the wrong order."], "structure": {"cell": {"a": 3.021, "c": 12.671}, "sites": [["Ti", "2g", 0, 0, 0.1282], ["Ti", "2g", 0, 0, 0.3523], ["Mn", "1c", 0.5, 0.5, 0], ["Mn", "2h", 0.5, 0.5, 0.2444], ["Au", "1d", 0.5, 0.5, 0.5]], "relaxed_in": "r²SCAN", "before_relaxation": {"source": "a guess, made by putting other elements into another crystal's structure, and relaxing or resizing it with learned potentials", "space_group": "P4/mmm", "cell": {"a": 3.015, "c": 12.547}, "sites": [["Ti", "2g", 0, 0, 0.1262], ["Ti", "2g", 0, 0, 0.3516], ["Mn", "1c", 0.5, 0.5, 0], ["Mn", "2h", 0.5, 0.5, 0.2451], ["Au", "1d", 0.5, 0.5, 0.5]]}}, "values": {"formation_energy_eV_per_atom": -0.216, "energy_above_hull_meV_per_atom": 38, "cohesive_energy_eV_per_atom": 4.2, "band_gap_eV": 0.0, "states_at_fermi_level_per_eV_per_atom": 0.62, "unenhanced_sommerfeld_coefficient_mJ_per_K2_per_mol_of_atoms": 1.46, "density_g_per_cm3": 7.94, "volume_Å3_per_atom": 14.46, "magnetic_order": "ferrimagnetic", "kind_of_order_is_decided_in_this_method": true, "net_moment_μB_per_formula_unit": 1.58, "formation_energy_with_spin_orbit_eV_per_atom": -0.226, "band_gap_with_spin_orbit_eV": 0.0, "states_at_fermi_level_with_spin_orbit_per_eV_per_atom": 0.61, "dimensions_of_bonding": 3, "is_polar": false, "nearest_neighbours_Å": {"Ti–Mn": 2.54, "Ti–Au": 2.84}, "neighbours": {"Ti1": "8 Mn (4 at 2.59 and 4 at 2.68 Å) and 6 Ti (1 at 2.84, 4 at 3.02 and 1 at 3.25 Å)", "Ti2": "4 Mn at 2.54 Å, 5 Ti (1 at 2.84 and 4 at 3.02 Å) and 4 Au at 2.84 Å", "Mn1": "8 Ti at 2.68 Å and 6 Mn (4 at 3.02 and 2 at 3.10 Å)", "Mn2": "8 Ti (4 at 2.54 and 4 at 2.59 Å) and 5 Mn (4 at 3.02 and 1 at 3.10 Å)", "Au": "8 Ti at 2.84 Å and 4 Au at 3.02 Å"}, "shortest_distances_of_other_pairs_Å": {"Mn–Au": 3.24}, "lowest_mixture_of_other_formulas": [{"formula": "TiMn2", "space_group": "P6_3/mmc", "share_of_atoms": 0.516, "formation_energy_eV_per_atom": -0.134, "structure_is_from": "the Materials Project"}, {"formula": "Ti3Au", "space_group": "Pm-3n", "share_of_atoms": 0.438, "formation_energy_eV_per_atom": -0.387, "structure_is_from": "the Materials Project"}, {"formula": "Mn2Au", "space_group": "I4/mmm", "share_of_atoms": 0.047, "formation_energy_eV_per_atom": -0.344, "structure_is_from": "the Materials Project"}], "energy_above_that_mixture_meV_per_atom": 38}, "notes_on_the_results": {"notes": ["The values with spin–orbit coupling rest on a further run, with no atom moved and the spins started along c. All the others leave it out. The coupling's change in the states at the Fermi level is only rough, above all near a band's edge, since its tetrahedra aren't corrected for the bands' curvature.", "The hull is built from a list of measured and predicted phases of these elements, in the same method. Most of those were relaxed by a learned potential and then loosely by DFT, which in a few left the potential's cell as it was. Where a further search of such a phase's structure and magnetic order ended lower and lowers the hull, that result counts.", "The relaxed crystal is itself among the listed phases, one built by analogy with a form of Ti₄Mn₃Ni."]}, "run_times": {"relaxation_and_ground_state": ["The learned potential PET-OMat, first guess at the structure, which DFT may not use (8 atoms): 8 s on 4 vCPUs (AMD EPYC).", "r²SCAN single point, 10 runs (spin-polarised): from 29 s (16 atoms, 196 k-points, light settings) to 91 s (8 atoms, 507 k-points, light settings) on 4 vCPUs (AMD EPYC), summing to 9.2 min.", "r²SCAN single point, 2 runs (16 atoms, spin-polarised, light settings): 15 s (196 k-points) and 71 s (200 k-points) on 16 vCPUs (AMD EPYC).", "r²SCAN relaxation, 5 runs (spin-polarised): from 15 s (8 atoms, 288 k-points, 7 steps) to 52 s (8 atoms, 768 k-points, 15 steps) on 16 vCPUs (AMD EPYC), summing to 3.0 min.", "r²SCAN relaxation (8 atoms, 288 k-points, 7 steps): 19 s on 4 vCPUs (AMD EPYC).", "r²SCAN single point, 12 runs: from 7 s (8 atoms, 507 k-points, light settings) to 55 s (16 atoms, 196 k-points, spin-polarised, light settings) on 4 vCPUs (AMD EPYC), summing to 5.3 min.", "r²SCAN single point, 7 runs (spin-polarised): from 10 s (16 atoms, 200 k-points, light settings) to 54 s (32 atoms, 128 k-points, light settings) on 16 vCPUs (AMD EPYC), summing to 3.0 min.", "r²SCAN single point with band energies (8 atoms, 768 k-points, bands at 196 k-points, spin-polarised): 22 s on 16 vCPUs (AMD EPYC).", "r²SCAN single point with density of states (8 atoms, 200 k-points, 1,600-point k-mesh for the density of states, spin-polarised): 11 s on 16 vCPUs (AMD EPYC).", "r²SCAN+SOC single point with density of states (8 atoms, 200 k-points, 1,600-point k-mesh for the density of states): 2.9 min on 16 vCPUs (AMD EPYC).", "Together these used 3.9 vCPU-hours."]}}